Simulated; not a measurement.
{"property": "adsorption energy", "adsorbate": "SiMe3Cl", "adsorbate_name": "chlorotrimethylsilane", "adsorbate_formula": "C3H9ClSi", "surface": "bare β-Ga₂O₃(010)", "series": ["Adsorption of trimethylsilyl compounds, Me3SiX, on bare β-Ga₂O₃(010), changing the group X", "Adsorption of the methylchlorosilanes on bare β-Ga₂O₃(010), changing the number of Cl", "Adsorption of SiMe3Cl on bare oxides, changing the oxide", "Adsorption of SiMe3Cl on β-Ga₂O₃(010), changing how the surface is ended"], "definition": "The energy of the slab with one adsorbate, less those of the relaxed clean slab and the free adsorbate, so that a negative one means binding. It has no zero-point, thermal or spin–orbit term.", "method": "Plane-wave PAW DFT, with a dipole correction and Gaussian smearing of 0.01 eV, extrapolated to none. r²SCAN+rVV10 relaxed the slabs at a cutoff of 570 eV with the Γ point. rev-vdW-DF2, RPBE-D3, HSE06-D3 and ωB97M-V are self-consistent single points on those structures, at 510 eV (570 for ωB97M-V). D3 is the dftd3 library's, with zero damping for RPBE and Becke–Johnson damping for HSE06. The free adsorbate is in a box, at Γ, relaxed from a conformer that the learned potential OrbMol chose. The DFT code's cutoffs are the middle of a smooth edge, and its single points have its search for lower electronic states. The slab's runs have no spin, and that with the adsorbate was tested for a magnetic state.", "slab": "The slab was cut from the bulk crystal, with 6 planes, of which the lowest 2 are held. Its back is bare and relaxed. Its cell has 48 Ga and 72 O, and one adsorbate on one side, which is 0.73 per nm².", "search": "The learned potential PET-MAD with D3 and another learned potential proposed poses from 240 starts and 48 further moves. DFT took a few steps in 12 trials, and went on to relax 6. The search was for the whole molecule, and didn't look for its reactions, whose products may lie much lower. Starts were put in contact, so a barrier may lie between the gas and a structure here.", "known_errors": "Against 25 measured energies of small molecules on bare MgO, TiO₂ and ZnO, r²SCAN+rVV10 passed our check. It missed them by 0.12 eV on average (20% of their mean), always binding too strongly, and changes between like cases by 0.08 eV (23%). The other methods' errors in the energies were 9% in rev-vdW-DF2, 17% in RPBE-D3, 24% in HSE06-D3 and 19% in ωB97M-V. None of those adsorbates had Cl or Si, so this case counts as unchecked. In 76 adsorptions of molecules on silicon and, less often, its oxide and nitride, mostly weak ones, the mean differences from our values corrected to CCSD(T) were 8% (0.05 eV) for r²SCAN+rVV10, 10% for rev-vdW-DF2, 12% for ωB97M-V, 15% for RPBE-D3 and 17% for HSE06-D3. In 70 random cases, two searches that were at least as thorough as this one differed by over 0.05 eV in five (by up to 1.2 eV, or about 50%), and in a sixth only one of them found a minimum with the molecule whole. So a lower structure is missed in a few per cent or more. In 25 cases, 1.3 to 2 times the area moved the energy by 0.02 eV on average (1%), and 0.19 at most. In 27 cases on nine crystalline faces, a slab half as thick again moved it by 0.01 eV on average (1%) and 0.08 at most, but on rutile TiO₂(110) the thickness moved it by up to 0.3 eV (12%).", "notes": ["The energies here count from a higher, metastable form."], "adsorption_energy_eV": {"r²SCAN+rVV10": -1.16, "rev-vdW-DF2": -0.93, "RPBE-D3": -0.82, "HSE06-D3": -1.19, "ωB97M-V": -1.16}, "agreement": "The 5 functionals agree on the sign. They span 0.37 eV, or 32% of r²SCAN+rVV10's value.", "lower_product_from_another_start": {"about": "So in r²SCAN+rVV10 the whole adsorbate is at best metastable. The barrier to this wasn't calculated and may be high, and other products may lie lower.", "binding": "It is split into C3H9Si (bonded to the surface's O) and Cl (bonded to the surface's Ga). Within the adsorbate 1 Si–Cl bond opened.", "energy_from_the_same_zero_eV": {"r²SCAN+rVV10": -2.89, "rev-vdW-DF2": -2.43, "RPBE-D3": -2.24, "HSE06-D3": -2.95, "ωB97M-V": -2.97}}, "log10_of_the_desorption_rate_per_s": {"about": "Only an estimate, which takes the binding energy for the barrier. Its prefactor of 1e16 per second is assumed, and could be off by two or three powers of ten. Each 0.1 eV of error in the energy is about another, and r²SCAN+rVV10 mostly binds too strongly, so the true rate is probably higher, and may lie outside the range. A reaction may come first.", "150 °C": {"r²SCAN+rVV10": 2, "range_over_the_functionals": [2, 6]}, "300 °C": {"r²SCAN+rVV10": 6, "range_over_the_functionals": [6, 9]}}, "in_r²SCAN+rVV10": {"geometry": {"about": "A bond here is a distance within 0.4 Å of the sum of two covalent radii, or 0.3 Å with H.", "binding": "Its Cl is bonded to 1 Ga of the surface.", "bonds_to_the_surface": {"adsorbate Cl (which had bonds to 1 Si) to surface Ga (which had bonds to 3 O)": {"ang": [2.44], "bond_index_ICOBI": [0.44]}}, "height_of_its_lowest_Cl_over_the_outermost_O_ang": 2.0, "its_most_changed_bonds_free_and_adsorbed_ang": {"Si–Cl": [[2.081, 2.161]], "Si–C": [[1.859, 1.843], [1.859, 1.853], [1.859, 1.859]]}, "largest_move_in_the_slab_but_for_H_ang": {"Ga": 0.26}, "shortest_distance_to_its_periodic_images_ang": 7.48}, "parts_of_the_energy_eV": {"straining_the_slab": 0.19, "straining_the_adsorbate": 0.11, "joining_the_two_in_those_shapes": -1.46}, "rVV10's_term_within_the_whole_eV": -0.39, "bader_charges_e": {"net_on_the_adsorbate's_atoms": 0.13, "at_its_closest_bonds_before_and_after": {"adsorbate Cl (which had bonds to 1 Si)": [-0.81, -0.72], "surface Ga (which had bonds to 3 O)": [1.85, 1.87]}}, "dipole_of_the_free_adsorbate_debye": 2.26, "shift_of_the_vacuum_level_on_adsorption_eV": -1.16, "structure": {"about": "In Å, from the slab's nearest atom, with z along the outward normal.", "cell_ang": [[11.595, 0.0, 0.0], [-2.913, 11.854, 0.0], [0.0, 0.0, 29.0]], "adsorbate": ["Si -0.08 -1.23 3.09", "C 1.33 -2.03 2.17", "H 2.28 -1.88 2.68", "H 1.15 -3.10 2.10", "H 1.38 -1.52 1.20", "C -0.37 -2.03 4.74", "H 0.49 -1.84 5.39", "H -1.26 -1.62 5.22", "H -0.49 -3.11 4.64", "C -0.02 0.61 3.14", "H -0.91 1.03 3.60", "H 0.85 0.93 3.73", "H 0.09 1.01 2.13", "Cl -1.87 -1.79 2.01"], "nearest_atoms_of_the_slab": ["O 0.00 0.00 0.00", "Ga 1.29 -3.39 -0.31", "Ga -1.60 -0.71 -0.15", "O 2.68 0.33 0.04", "O -0.31 -3.98 0.01", "O 1.40 -2.04 -1.54", "O 2.82 -4.28 -0.01", "Ga 1.12 -0.09 -1.46", "O -3.10 0.31 -0.06", "O -2.98 -4.29 0.02", "Ga 4.23 -0.49 -0.36", "O -1.70 -1.94 -1.51", "O -0.13 4.01 0.02", "Ga 2.77 2.16 -0.38", "O 4.07 -1.89 -1.54"]}}, "orbital_levels_from_the_vacuum_eV": {"about": "A thin slab's edges differ from a thick crystal's, and may be those of either face. An empty level within 1.2 eV of the vacuum is left out.", "r²SCAN+rVV10": {"clean_slab_over_the_whole_zone": {"highest_filled": -6.41, "lowest_empty": -4.49}, "free_adsorbate": {"highest_filled": -7.3}, "with_the_adsorbate_on_the_mesh": {"highest_filled": -5.26, "lowest_empty": -3.3, "shares_of_those_on_the_adsorbate": [0.0, 0.02]}}, "HSE06": {"clean_slab_over_the_whole_zone": {"highest_filled": -7.19, "lowest_empty": -4.08}, "free_adsorbate": {"highest_filled": -7.95}, "with_the_adsorbate_on_the_mesh": {"highest_filled": -6.06, "lowest_empty": -2.92, "shares_of_those_on_the_adsorbate": [0.0, 0.02]}}}, "runs_below": "They are those on the slab with its adsorbate, and any that ran out of memory. The references' had like inputs, and are left out with their warnings. The first steps were stopped after six on purpose, which the DFT code can call a failure.", "run_times": ["relaxations with a learned potential, and not DFT (134 atoms): 36 s on one shared H100.", "search for poses with the learned potential PET-MAD-S 1.6.0 and D3 (134 atoms): 1,827 s on 16 vCPUs (AMD EPYC).", "r²SCAN+rVV10 first steps from several poses in the DFT code, 4 runs (134 atoms): 290 to 571 s each on 8 vCPUs (AMD EPYC, Intel Xeon).", "r²SCAN+rVV10 relaxation, 6 runs (134 atoms): 53 to 526 s each on 8 vCPUs (AMD EPYC, Intel Xeon).", "r²SCAN+rVV10 single point, 3 runs (134 atoms): 182 to 329 s each on 8 vCPUs (AMD EPYC).", "rev-vdW-DF2 and RPBE single points, 2 runs (134 atoms): 64 to 82 s each on 8 vCPUs (AMD EPYC).", "HSE06 single point, 2 runs (134 atoms): 14 to 18 s each on one H200.", "ωB97M-V single point, 2 runs (134 atoms): 24 to 25 s each on one H200."]}